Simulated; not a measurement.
{"formula": "MgFeCr4O8", "space_group": "Cm", "property": "refractive index and optical absorption", "method": {"name": "r²SCAN+U by independent particles, moved to HSE06's gap, without excitons, local fields, phonons or spin–orbit coupling", "program": "dft", "known_error": "We have no test on magnets, and in our tests on 54 other crystals with direct gaps over 1.2 eV, it missed the refractive index measured below the gap by 3% on average."}, "notes": ["In a magnet one shift for all transitions is crude, and those within an ion's own shell, which colour many such crystals, are missing.", "The onsets share the error of HSE06's gap. In our tests on 44 magnetic insulators of 3d metals, HSE06 missed the measured gap, mostly an edge of absorption, by 0.7 eV on average, and was usually too wide.", "Coordinates of k are in the reciprocal axes of the conventional cell.", "The remaining notes are on the crystal's structure and ground state.", "In our tests on oxides, the gap in r²SCAN with a U missed measured ones by 0.5 eV on average, and was about as often too wide as too narrow.", "r²SCAN+U can choose the wrong magnetic order, or give one to a crystal that really has none.", "With a U, an order of the d orbitals can distort a crystal far more than it really does."], "caution": "The crystal's structure or ground state is in some doubt; see the notes after the results.", "structure": {"cell": {"a": 10.237, "b": 5.92, "c": 5.873, "beta": 124.46}, "sites": [["Mg", "2a", 0, 0, 0], ["Fe", "2a", 0.2491, 0, 0.7506], ["Cr", "2a", 0.6253, 0, 0.3752], ["Cr", "2a", 0.6247, 0, 0.8755], ["Cr", "4b", 0.3741, 0.2502, 0.3749], ["O", "2a", 0.3888, 0, 0.1626], ["O", "2a", 0.3892, 0, 0.616], ["O", "2a", 0.8613, 0, 0.1341], ["O", "2a", 0.8624, 0, 0.5922], ["O", "4b", 0.1098, 0.2729, 0.611], ["O", "4b", 0.137, 0.2706, 0.1373]], "relaxed_in": "r²SCAN+U (U = 2.5 eV on Fe and 1 eV on Cr)", "starting_structure": "a calculated one from the Materials Project"}, "values": {"refractive_index_at_long_wavelengths": 2.11, "electronic_permittivity": 4.45, "refractive_index_at_589_nm": 2.18, "refractive_index_at_589_nm_by_polarisation": {"nearly perpendicular to the bc plane": 2.15, "along b": 2.19, "at 5° from c": 2.21}, "abbe_number": 17, "onset_of_direct_absorption_at_1_per_μm_eV": 2.86, "onset_above_band_gap_eV": 0.05, "onset_of_direct_absorption_at_10_per_μm_eV": 4.46, "direct_absorption_at_589_nm_per_μm": 0, "efficiency_of_an_ideal_solar_cell_0.5_μm_thick_by_direct_absorption_percent": 6.0}, "ground_state": {"method": "r²SCAN+U", "program": "dft", "energy_above_hull_meV_per_atom": 2, "magnetic_order": "ferrimagnetic", "kind_of_order_is_decided_in_this_method": false}, "notes_on_the_results": {"notes": ["Every transition is moved up by 0.74 eV, which makes the least direct gap 2.81 eV, as in HSE06. That is also its band gap.", "The transition across r²SCAN+U's least direct gap, at the zone-boundary point k = (0.5, 0.5, −0.5), is weak: its Kane energy 2|p|²/m is 0.29 eV, as a mean over polarisations. The first transition at that point whose mean Kane energy is 1 eV or more lies 2.90 eV higher.", "Some polarisation reaches 1 per μm at 2.82 eV, and at 3.90 eV all of them do, a spread of 1.08 eV. The first polarisation lies along c and the last at 53° from a, 70° apart.", "Up to 10 eV, the mean ε₂, smoothed, has peaks of 0.60 at 3.7 eV, 6.3 at 6.7 eV and 6.6 at 7.9 eV.", "Sunlight (AM1.5G) offers 3.0 mA/cm² above the band gap of 2.81 eV, of which a film 500 nm thick on a mirror, with no reflection at its front, absorbs 2.6. With only the radiative loss of a perfect absorber with that gap, a film's efficiency would be 6.0%.", "The remaining notes are on the crystal's structure and ground state.", "The crystal's structure is within 0.1 Å of space group F-43m.", "The crystal's relaxation began in space group F-43m with 14 atoms in the primitive cell, and didn't keep that symmetry.", "The magnetic order is undecided, since the lowest states are too close to rank with confidence.", "The gap depends on the order: in r²SCAN+U and on the same k-points, another state, with opposed spins and no net moment, has a gap that is 0.25 eV wider.", "The magnetic order is in doubt, since the runs that ranked the orders may have filled the orbitals differently."]}, "run_times": {"this_property": ["HSE06 single point with band energies (14 atoms, 48 k-points, bands at 3 k-points, spin-polarised): 50 s on 16 vCPUs (AMD EPYC).", "r²SCAN+U single point with independent-particle optics, 2 runs (14 atoms, 432 k-points, spin-polarised): 1.7 min (1 k-point for the optics, 45 empty bands) and 8.7 min (61 empty bands) on 16 vCPUs (AMD EPYC).", "Together these used 3.0 vCPU-hours."]}}